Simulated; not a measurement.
{"formula": "Ca3CuIrO6", "space_group": "C2/c", "property": "surface energy and band edges", "of": {"face": "(1 1 0)", "terminations": ["CaO, with O at 0.17 Å beneath it as cut", "O, with Ca at 0.15 Å beneath it as cut"]}, "method": {"name": "r²SCAN on a slab, with HSE06 for the band edges that are marked so", "program": "dft", "known_error": "Magnets with a gap are untested, and on ten faces of other crystals ionisation energies were on average 0.8 eV too low in r²SCAN and 0.4 eV off in HSE06, and up to 1.7 and 1.1 too low."}, "notes": ["The slab was started in the crystal's magnetic order, and no other was tried at the face.", "The moments are sizes, for each element's outermost atoms, however deep those lie. Each is within a sphere whose radius is about 0.4 of its atom's shortest bond, so a change in that bond at the face changes the value by that alone.", "The cut breaks 23.9 Ca–O (2.34 to 2.73 Å), 2.4 Cu–O (1.95 Å) and 2.4 Ir–O (2.00 Å) bonds per nm², for the two new faces together.", "The slab's two sides differ, so its energy and stress are their means, and any pair of numbers is in the order of the terminations.", "The slab's atoms weren't shaken in DFT, so any distortion that orders the orbitals at the face may have been missed. In our tests with a U on six faces whose ions have a choice of orbitals, shaking lowered two surface energies, by 12 and 23%.", "The slab is bare and stoichiometric. A learned potential (PET-OMat) chose its cut and starting positions, from which r²SCAN relaxed it, with its middle held. A reconstruction may have been missed.", "The remaining notes are on the crystal's structure and ground state.", "r²SCAN binds monovalent Cu in oxides too weakly against divalent Cu and the metal, by about 0.1 eV for each Cu atom in our test against measurement. So it makes Cu₂O unstable against CuO and Cu, though the real one is stable.", "The ground state's two gaps alone don't show whether spin–orbit coupling has inverted the bands.", "With spin–orbit coupling a gap in r²SCAN is usually too narrow, unless the bands are inverted, so it needn't be nearer the real one than the gap without.", "The magnetic orders were compared without spin–orbit coupling, which is strong on Ir, and can change which is lowest.", "r²SCAN can choose the wrong magnetic order, or give one to a crystal that really has none."], "caution": "Some of these results are doubtful; see the notes after them.", "values": {"mean_surface_energy_J_per_m2": 1.2, "ionisation_energy_eV": [3.8, 3.9], "electron_affinity_eV": [3.49, 3.58], "ionisation_energy_hse06_eV": [4.6, 4.48], "electron_affinity_hse06_eV": [3.01, 2.9], "mean_tensile_surface_stress_averaged_over_directions_N_per_m": 0.2, "outer_atoms_move_out_from_slab_middle_A": [{"O": -0.18, "Ca": -0.26}, {"O": -0.17}], "moment_within_spheres_of_topmost_atoms_μB": [{"Ir": 0.41, "Cu": 0.59}, {"Ir": 0.72, "Cu": 0.05}], "their_moment_within_spheres_in_the_crystal_μB": [{"Ir": 0.44, "Cu": 0.6}, {"Ir": 0.44, "Cu": 0.6}]}, "structure": {"cell": {"a": 8.982, "b": 9.308, "c": 6.458, "beta": 89.89}, "sites": [["Ca", "4e", 0, 0.0994, 0.25], ["Ca", "8f", 0.1887, 0.4228, 0.3775], ["Cu", "4e", 0, 0.6836, 0.25], ["Ir", "4c", 0.25, 0.25, 0], ["O", "8f", 0.0541, 0.3482, 0.0426], ["O", "8f", 0.1428, 0.0685, 0.934], ["O", "8f", 0.2154, 0.3183, 0.7054]], "relaxed_in": "r²SCAN", "starting_structure": "a measured one from the Crystallography Open Database", "slab": {"atoms": 66, "thickness_A": 19.4, "surface_cell": {"a": 6.46, "b": 6.47, "gamma": 90.1}}}, "ground_state": {"method": "r²SCAN", "program": "dft", "energy_above_hull_meV_per_atom": 38, "magnetic_order": "antiferromagnetic"}, "notes_on_the_results": {"notes": ["The values leave out spin–orbit coupling, which takes the crystal's gap from 0.32 to 0.19 eV, and can move both band edges. If it inverts the bands, the real face may have states that cross the gap.", "Another cut of this face gives 1.2 J/m², as the mean of its two sides.", "The remaining notes are on the crystal's structure and ground state.", "Without a U, the gap in r²SCAN of a compound with moments on an open d shell can be several times too narrow."]}, "run_times": {"this_property": ["The learned potential PET-OMat, first guess at the structure, which DFT may not use (22 atoms): 9 s on 4 vCPUs (AMD EPYC).", "The learned potential PET-OMat, screening and relaxations of candidate slabs, 3 runs (at most 96 atoms): from 97 s (1 face) to 13 min (15 faces) on 16 vCPUs (AMD EPYC), summing to 21 min.", "r²SCAN relaxation in a fixed cell, 8 runs (spin-polarised, cell with vacuum): from 2.5 min (44 atoms, 16 k-points, 6 steps) to 7.5 min (110 atoms, 12 k-points, 6 steps) on 16 vCPUs (AMD EPYC), summing to 32 min.", "r²SCAN single point, 19 runs (spin-polarised): from 52 s (66 atoms, 6 k-points, cell with vacuum) to 19 min (66 atoms, 81 k-points, cell with vacuum) on 16 vCPUs (AMD EPYC), summing to 71 min.", "r²SCAN single point with band energies, 6 runs (spin-polarised): from 16 s (22 atoms, 32 k-points, bands at 1 k-point) to 12 min (110 atoms, 20 k-points, bands at 20 k-points, cell with vacuum) on 16 vCPUs (AMD EPYC), summing to 34 min.", "HSE06 single point with band energies (22 atoms, 32 k-points, bands at 1 k-point, spin-polarised): 2.2 min on 16 vCPUs (AMD EPYC).", "HSE06 single point, 4 runs (spin-polarised, cell with vacuum): from 3.8 min (44 atoms, 9 k-points) to 9.2 min (66 atoms, 6 k-points) on 16 vCPUs (AMD EPYC), summing to 24 min.", "Together these used 49 vCPU-hours.", "These runs were for 4 cuts of its faces together."]}}